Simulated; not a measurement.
{"formula": "Sr(SCN)2", "space_group": "C2/c", "property": "lattice thermal conductivity", "of": {"temperature_K": 600}, "method": {"name": "the phonons' Boltzmann equation with three-phonon, four-phonon and isotope scattering, and wave-like tunnelling between branches, on forces from r²SCAN", "program": "The DFT code, phono3py 4.13 and FourPhonon 1.3, with our own scripts for the force constants", "known_error": "In our tests near 300 K, some in PBEsol, crystals that were too anharmonic for this method or had imaginary modes came out at 0.3 to 4 times the measured value."}, "notes": ["Wavevectors q are in the reciprocal axes of the conventional cell.", "The remaining notes are on the crystal's structure and ground state.", "The gap in r²SCAN is typically 20 to 30% too narrow, by our tests."], "caution": "Some of these results are doubtful; see the notes after them.", "structure": {"cell": {"a": 10.012, "b": 6.613, "c": 8.127, "beta": 90.42}, "sites": [["Sr", "4e", 0, 0.095, 0.25], ["C", "8f", 0.1182, 0.3594, 0.8957], ["N", "8f", 0.0592, 0.2187, 0.9467], ["S", "8f", 0.2012, 0.4502, 0.3228]], "relaxed_in": "r²SCAN", "starting_structure": "a measured one from the Crystallography Open Database"}, "values": {"conductivity_W_per_m_K": null}, "ground_state": {"method": "r²SCAN", "program": "dft", "energy_above_hull_meV_per_atom": 144, "magnetic_order": "none"}, "notes_on_the_results": {"notes": ["The conductivity isn't settled, since the calculation gives its phonons a mean width of 44.7% of their frequencies, counting none as over 100%, which is too wide for the method, whose limit is 8%. That width may be the method's error, since the crystal has stiff bonds, with phonons up to 2130 cm⁻¹, and where such bonds swing, as in a molecular ion, this method can overstate four-phonon scattering. Without four-phonon scattering, whose calculated rates are unsure once they are so high, the mean width would be 3.9%. The fitted force constants give no imaginary phonon.", "The solution itself came to 0.88 W/(m K), as a mean over directions. That and the figures below may be far off, and count as no values. In our tests, crystals that were too anharmonic mostly came out at 0.4 to 0.9 times their measured conductivities, but CuI at 4 times. The force constants were fitted to the forces in 100 randomly displaced supercells, with Born charges found by perturbation theory with r²SCAN.", "By direction, the solution came to 0.73 W/(m K) along a, 1.30 along b and 0.60 along c, and its principal values are 0.31, 1.02 and 1.30. The lowest lies 40° from c.", "The heat capacity is 1.87 MJ/(m³ K). In displacements as large as classical thermal motion's, the cubic forces are 24% of the harmonic ones. The strongest bonds set that figure, which says little of a loosely held atom. Over all the modes, most of which carry little heat, the phonons' widths are on average 44.7% of their frequencies, and would be 3.9% without four-phonon scattering. Four-phonon collisions make 59% of the scattering of those that carry the heat.", "Half of the heat is carried by phonons below 36 cm⁻¹, and nine tenths below 130, in a spectrum that reaches 2130 and whose widest gap runs from 814 to 2085. Half is carried by free paths of over 3.6 nm, in modes that hold 0.49% of the heat capacity. Half is carried by phonons that are faster than 2.3 km/s, and half by those that live longer than 1.2 ps. These medians follow whichever modes still carry the heat, so more scattering can raise them. Those figures are of the mean over directions. In the worst one, half of the heat is carried by modes that hold 0.30% of the heat capacity, and the carriers' velocities have a median component that way of 1.5 km/s, and their lifetimes a median of 1.6 ps. In the best, those are 0.23%, 1.9 km/s and 1.1 ps.", "By frequency, in steps of 20 cm⁻¹ from zero, the shares of the heat are 15, 41, 13, 3, 7, 7, 8 and 3%, with 4% above 160. By branch, counted from the lowest at each wavevector, the first 6 carry 29, 22, 17, 1, 1 and 1%, and the other 36 together 28%.", "These are the 8 modes with the largest shares of the heat on this mesh of 630 wavevectors, each with its number of equivalent wavevectors, its frequency, speed and lifetime, and their joint share: branch 3 at q = (1/5, 0, 0), ×2, 27 cm⁻¹, 4.2 km/s, 3.8 ps, 3.8%; branch 1 at q = (0, 0, 1/7), ×2, 12 cm⁻¹, 2.3 km/s, 15 ps, 3.6%; branch 3 at q = (0, 1/9, 0), ×2, 25 cm⁻¹, 4.2 km/s, 4.6 ps, 3.6%; branch 1 at q = (1/5, 0, 0), ×2, 13 cm⁻¹, 1.9 km/s, 14 ps, 2.8%; branch 1 at q = (0, 1/9, 1/7), ×4, 20 cm⁻¹, 2.6 km/s, 4.1 ps, 2.2%; branch 2 at q = (0, 0, 1/7), ×2, 16 cm⁻¹, 2.8 km/s, 6.1 ps, 2.2%; branch 2 at q = (1/5, 0, 0), ×2, 20 cm⁻¹, 3.1 km/s, 4.1 ps, 2.1%; branch 3 at q = (0, 0, 1/7), ×2, 27 cm⁻¹, 4.4 km/s, 2.1 ps, 1.9%. The modes nearest Γ also stand for the longer waves that the mesh misses, so their shares, and those of the lowest frequencies, depend on the mesh. The four-phonon rates are sampled at random, so the lifetime and share of a mode that is scattered mostly that way can be far off.", "It would be 64% higher without four-phonon scattering, the same with one isotope of each element, and the same by relaxation times, which treat every collision as resisting the flow. Tunnelling between modes gives 79% of it, or 0.69 W/(m K), which is left out of the shares of the heat above. Our own correction for the longest sound waves, which phono3py's mesh samples poorly, gives 3% of the conductivity. In grains of 100 nm, whose walls scatter every phonon, it is 0.86 W/(m K), or 98% as much. Of the heat in those grains, tunnelling aside, half is carried below 38 cm⁻¹ and nine tenths below 132, and the lowest three branches carry 66%. With the bulk crystal's tunnelling, the conductivity within such a grain is 0.72 W/(m K) along a, 1.29 along b and 0.59 along c. Tunnelling isn't calculated again for the mean values without four-phonon scattering, with one isotope of each element and in grains, but is held at 0.69 W/(m K).", "By the fitted force constants, the lowest optical mode at Γ is 53 cm⁻¹, moving the atoms mostly along a, with 76% of its kinetic energy on Sr and 21% on S; and the lowest mode of the waves that double the cell, at q = (0, 0, 1/2), is 39 cm⁻¹, moving the atoms mostly along a, with 59% of its kinetic energy on Sr and 27% on S. Under 40 cm⁻¹ the fit can be off by tens of cm⁻¹, and can hide a weak instability.", "At 600 K its phonons are strongly damped. Heat then also shifts their frequencies, which is left out, and can change the value by a third or more. The widths and the four-phonon share may be too high, and the conductivity too low, since the crystal has stiff bonds, with phonons up to 2130 cm⁻¹, and where such bonds swing, as in a molecular ion, this method can overstate four-phonon scattering.", "A separate calculation of its harmonic spectrum, by frozen waves, found no imaginary mode at its own wavevectors."]}, "run_times": {"this_property": ["Drawing of randomly displaced supercells: 1 s on 4 vCPUs (Intel Xeon).", "r²SCAN single point, 42 runs: from 8 s to 19 s (both of those: 70 atoms, 4 k-points) on 16 vCPUs (AMD EPYC), summing to 8.1 min.", "r²SCAN single point, 62 runs: from 15 s (42 atoms, 4 k-points) to 31 s (42 atoms, 2×2×2 k-mesh) on 4 vCPUs (AMD EPYC), summing to 22 min.", "r²SCAN DFPT permittivity and Born charges with their ground state (14 atoms, 45 k-points, further k-points of its own for the field's response): 9 s on 16 vCPUs (AMD EPYC).", "phono3py and FourPhonon, phonon Boltzmann transport with three-phonon scattering and randomly sampled four-phonon processes, after a fit of force constants to given forces (14 atoms, 630 three-phonon q-points): 6.5 min on 16 vCPUs (AMD EPYC).", "Together these used 5.4 vCPU-hours."]}}